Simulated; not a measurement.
{"formula": "Cs2HgI4", "space_group": "P2_1/m", "property": "large polarons", "method": {"name": "r²SCAN+rVV10, by Fröhlich's model and Feynman's solution of it, from the band masses, the Born charges and the vibrations at Γ, with the response to a field in r²SCAN", "program": "dft", "known_error": "In our tests on six simple semiconductors and halides, the electrons' coupling lay within 20% of the value that follows from measurements in five (listed by Devreese, arXiv:cond-mat/0004497) and was half of it in CuCl (whose measured phonon we took from memory), and holes, edges of d or f bands and compounds of Pb, Bi or Po weren't tested."}, "notes": ["Spin–orbit coupling is left out. Where an edge is made of the levels of Hg or I, other than s levels, it can change that carrier's mass severalfold, and the other values change with the mass.", "Masses are in electron masses, at the polar phonons' energy from each band edge, and α is the Fröhlich coupling. The model leaves out short-range forces, which can trap a carrier whatever its α.", "Here k is in the reciprocal vectors of the cell that is given.", "The remaining notes are on the crystal's structure and ground state.", "A measured crystal that otherwise matches it is reported with a distortion to a lower symmetry, which the calculated one lacks.", "The gap of a halide in r²SCAN+rVV10 is typically 25 to 35% too narrow, by our tests.", "With spin–orbit coupling a gap in r²SCAN+rVV10 is usually too narrow, so it needn't be nearer the real one than the gap without."], "caution": "Some of these results are doubtful; see the notes after them.", "structure": {"cell": {"a": 7.736, "b": 8.291, "c": 10.994, "beta": 110.5}, "sites": [["Cs", "2e", 0.1578, 0.25, 0.4643], ["Cs", "2e", 0.7075, 0.25, 0.9084], ["Hg", "2e", 0.5906, 0.25, 0.2779], ["I", "2e", 0.2143, 0.25, 0.1364], ["I", "2e", 0.6907, 0.25, 0.5531], ["I", "4f", 0.235, 0.0169, 0.7863]], "relaxed_in": "r²SCAN+rVV10", "starting_structure": "a measured one from the Crystallography Open Database"}, "values": {"electron_frohlich_coupling": null, "electron_polaron_binding_meV": null, "electron_polaron_mass_m_e": null, "hole_frohlich_coupling": null, "hole_polaron_binding_meV": null, "hole_polaron_mass_m_e": null, "mean_longitudinal_polar_phonon_meV": null}, "ground_state": {"method": "r²SCAN+rVV10", "program": "dft", "energy_above_hull_meV_per_atom": 0, "magnetic_order": "none"}, "notes_on_the_results": {"notes": ["A polar vibration is so soft that the coupling depends on small errors in the forces. The lowest polar one lies at 14 cm⁻¹, and its kinetic energy is 68% I and 29% Cs. Adding (2.5 meV)² to the square of each vibration's energy changes the coupling by more than our limit of 8%.", "ε∞ is 3.58 and ε₀ is too large to be sure of, and 1/ε∞ − 1/ε₀, as a mean over directions, is 0.166. The longitudinal polar modes that screen most lie between 2 and 17 meV. One mean stands for them only roughly. Of all this, only ε∞ counts as a value.", "Electrons, at Γ: the conductivity mass is 0.47, and α uses ⟨√m⟩² = 0.50. Summed over the polar modes, α is 5.34, and with a mean phonon of 7 meV the length √(ħ/2mω) is 32.7 Å. The polaron is bound by 41.3 meV, and its mass is 3.6. With the band's anisotropy, the coupling is taken to add to the polaron's mass as α = 6.16 would in a round band. By direction and band, the masses run from about 0.30 to 0.93 or more, so one mass stands for them only roughly. The polaron's mass is unsure, since at so strong a coupling it rises steeply with any error in α, and the carrier may trap itself. Another valley at the zone-boundary point k = (0.5, 0, −0.5), 0.14 eV further from the gap, is left out. None of these numbers for the electrons counts as a value, since they rest on that soft vibration.", "Holes, at Γ: the conductivity mass is 0.62, and α uses ⟨√m⟩² = 1.1. Summed over the polar modes, α is 7.14, and with a mean phonon of 8 meV the length √(ħ/2mω) is 21.3 Å. The polaron is bound by 63.8 meV, and its mass is 310. With the band's anisotropy, the coupling is taken to add to the polaron's mass as α = 13.52 would in a round band. By direction and band, the masses run from about 0.22 to 5.1 or more, so one mass stands for them only roughly. The polaron's binding and mass are unsure, since so strongly coupled a carrier may well trap itself and hop, which a large polaron's model doesn't describe. None of these numbers for the holes counts as a value, since they rest on that soft vibration.", "The lowest vibration at Γ, at 14 cm⁻¹, is too near zero to tell whether the crystal would distort.", "The remaining notes are on the crystal's structure and ground state.", "Its volume ends 7% smaller than in the measured structure from which it began, which is beyond the usual error.", "The crystal's relaxation began in space group P2_1 with 14 atoms in the primitive cell, and ended within 0.03 Å of the higher symmetry of space group P2_1/m."]}, "run_times": {"this_property": ["r²SCAN+rVV10 finite-difference Γ-point phonons with their ground state (14 atoms, 24 k-points): 13 s on one H100 GPU.", "r²SCAN DFPT permittivity and Born charges with their ground state (14 atoms, 24 k-points, further k-points of its own for the field's response): 12 min on 4 vCPUs (Intel Xeon Platinum 8488C).", "r²SCAN+rVV10 single point with band energies (14 atoms, 18 k-points, bands at 105 k-points): 42 s on 16 vCPUs (AMD EPYC).", "r²SCAN+rVV10 single point with band energies, 3 runs (14 atoms, 18 k-points, bands at 5 k-points): 24 to 27 s each on 4 vCPUs (Intel Xeon), summing to 76 s.", "Together these used 66 vCPU-minutes and 13 s of an H100."]}}